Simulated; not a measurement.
{"formula": "Cs2Te4O9", "space_group": "I-42d", "property": "refractive index and optical absorption", "method": {"name": "r²SCAN by independent particles, moved to HSE06's gap, without excitons, local fields, phonons or spin–orbit coupling", "program": "dft", "known_error": "In our tests on 54 crystals with direct gaps over 1.2 eV, it missed the refractive index measured below the gap by 3% on average, while Abbe numbers were about a quarter too high, and absorption near the edge was often only half the measured."}, "notes": ["If p, d or f levels of Te form a band edge, spin–orbit coupling mixes them, which can brighten a weak or forbidden transition, though not one that parity forbids, and can shrink the spread between polarisations.", "The onsets share the error of HSE06's gap. In our tests on 150 semiconductors to which it gave 1 to 4 eV, HSE06 missed the measured gap by 0.3 eV on average, and was up to about 1 eV too narrow in ionic ones.", "The remaining notes are on the crystal's structure and ground state.", "The gap in r²SCAN is typically 20 to 30% too narrow, by our tests."], "caution": "Some of these results are doubtful; see the notes after them.", "values": {"refractive_index_at_long_wavelengths": 1.96, "electronic_permittivity": 3.86, "refractive_index_at_589_nm": 2.03, "refractive_index_at_589_nm_by_polarisation": {"across c": 2.02, "along c": 2.03}, "birefringence_at_long_wavelengths": 0.007, "birefringence_at_589_nm": 0.008, "abbe_number": 21, "onset_of_direct_absorption_at_1_per_μm_eV": 4.0, "onset_above_band_gap_eV": 0.19, "onset_of_direct_absorption_at_10_per_μm_eV": 4.21, "direct_absorption_at_589_nm_per_μm": 0, "efficiency_of_an_ideal_solar_cell_0.5_μm_thick_by_direct_absorption_percent": 0.1}, "structure": {"cell": {"a": 10.8, "c": 20.615}, "sites": [["Cs", "8c", 0, 0, 0.2455], ["Cs", "8d", 0.2803, 0.25, 0.125], ["Te", "16e", 0.1108, 0.1341, 0.4283], ["Te", "16e", 0.1212, 0.1247, 0.9381], ["O", "8c", 0, 0, 0.398], ["O", "16e", 0.0039, 0.7015, 0.7661], ["O", "16e", 0.0544, 0.2147, 0.3482], ["O", "16e", 0.0658, 0.1714, 0.0207], ["O", "16e", 0.1739, 0.7144, 0.0527]], "relaxed_in": "r²SCAN", "starting_structure": "a calculated one from the Materials Project"}, "ground_state": {"method": "r²SCAN", "program": "dft", "energy_above_hull_meV_per_atom": 0, "magnetic_order": "none"}, "notes_on_the_results": {"notes": ["Every transition is moved up by 0.75 eV, which makes the least direct gap 3.81 eV, as in HSE06. That is also its band gap.", "The transition across r²SCAN's least direct gap, at Γ, is weak: its Kane energy 2|p|²/m is 0.16 eV, as a mean over polarisations (0.23 across c and 0.00 along c). That is summed over the 2 transitions within about 0.03 eV of the lowest. The first transition at that point whose mean Kane energy is 1 eV or more lies 0.32 eV higher.", "Some polarisation reaches 1 per μm at 3.96 eV, and at 4.07 eV all of them do, a spread of 0.11 eV. By axis, it is first reached at 3.96 eV across c and 4.07 eV along c.", "Up to 11 eV, the mean ε₂, smoothed by 0.1 eV, has peaks of 4.4 at 5.8 eV and 3.6 at 8.2 eV.", "Spin–orbit coupling, which is left out, narrows the least direct gap by 0.05 eV, and may move the onsets by as much."]}, "run_times": {"this_property": ["HSE06 single point (60 atoms, 9 k-points): 32 s on 32 vCPUs (AMD EPYC).", "r²SCAN single point with independent-particle optics (60 atoms, 16 k-points, 501 bands, k·p interpolation between the k-points): 62 s on 16 vCPUs (AMD EPYC).", "r²SCAN single point with independent-particle optics (60 atoms, 16 k-points, 1 k-point for the optics, 107 empty bands): 38 s on 16 vCPUs (AMD EPYC).", "Together these used 44 vCPU-minutes."]}}